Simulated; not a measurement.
{"formula": "CaPS4", "space_group": "P-1", "property": "orbital make-up of the electronic states", "method": {"name": "r²SCAN+rVV10, with Löwdin's projections of the states", "program": "our DFT code", "known_error": "In our tests on 61 crystals, our DFT code and VASP agreed within 0.05 eV on a centre and 1 point on a share nine times in ten, but another choice of orbitals often changes a share by 10 to 60% of itself, and typically moves a centre by 0.1 eV, or by 0.3 for an early metal's d and 0.7 for a metal's p."}, "notes": ["Our DFT code projects the states on free atoms' orbitals, made orthogonal by Löwdin's method, and our own script averages over energy, so counts and shares are approximate.", "A shell's centre is the mean energy of the middle 80% of its filled states, over all its element's atoms, and its marks are the means around their 10% and 90% points. Its count includes its share of the bonds, so a formally empty shell has one too.", "Energies are from the valence-band top, and states are counted down to −17 eV. A shell may have gaps between its marks, so its centre is a mean and needn't be a level. Weight in a distant band can pull a mark far out, and the centre too.", "The shares of the highest filled and the lowest empty state are means over any states that are degenerate with them. Those within 0.3 eV can differ, since a flatter band nearby can outweigh that state.", "The rest of the states lies in shells that aren't named, such as most elements' outer s, or in no orbital, as between the atoms. Most metals' empty p shells aren't projected on, so their neighbours' counts and shares take in part of that weight.", "The empty d shell of Ca is projected on for the shares, and not for the counts.", "The d shell of Ca is wide enough to take in part of the neighbours' states, so its weight in the filled states can be too high.", "The remaining notes are on the crystal's structure and ground state.", "The gap in r²SCAN+rVV10 is typically 20 to 30% too narrow, by our tests."], "caution": "The crystal's structure or ground state is in some doubt; see the notes after the results.", "structure": {"cell": {"a": 6.355, "b": 6.76, "c": 7.559, "alpha": 95.67, "beta": 90.94, "gamma": 112.09}, "sites": [["Ca", "2i", 0.017, 0.2413, 0.3441], ["P", "2i", 0.1547, 0.824, 0.2344], ["S", "2i", 0.1424, 0.6367, 0.9807], ["S", "2i", 0.166, 0.2133, 0.7016], ["S", "2i", 0.2917, 0.6925, 0.4119], ["S", "2i", 0.3504, 0.1186, 0.1847]], "relaxed_in": "r²SCAN+rVV10", "starting_structure": "a calculated one from the Alexandria database"}, "values": {"filled_shells": {"P 3p": {"electrons_per_atom": 2.8, "centre_eV": null, "lower_mark_eV": null, "upper_mark_eV": -3.8}, "S 3p": {"electrons_per_atom": 4.6, "centre_eV": -2.17, "lower_mark_eV": -5.9, "upper_mark_eV": -0.4}}, "shares_within_0.3_eV_of_the_valence_band_top_percent": {"S 3p": 94, "Ca 3d": 3, "P 3p": 1, "the rest": 3}, "shares_within_0.3_eV_of_the_conduction_band_bottom_percent": {"S 3p": 59, "Ca 3d": 12, "P 3p": 7, "the rest": 21}, "shares_of_the_highest_filled_state_percent": {"S 3p": 95, "Ca 3d": 1, "the rest": 4}, "shares_of_the_lowest_empty_state_percent": {"S 3p": 43, "Ca 3d": 18, "P 3p": 12, "the rest": 27}}, "ground_state": {"method": "r²SCAN+rVV10", "program": "our DFT code", "energy_above_hull_meV_per_atom": 85, "magnetic_order": "none"}, "notes_on_the_results": {"notes": ["Part of P 3p lies far down, among the s bands, which pull its lower mark down to −12.6 eV, and can pull its centre too, which comes out at −7.36 eV, so neither is given as a value.", "The remaining notes are on the crystal's structure and ground state.", "The crystal's relaxation moved far from the starting structure."]}, "run_times": {"this_property": ["Our DFT code, r²SCAN+rVV10 single point with density of states, 2 runs (12 atoms, 80 k-points, 720-point k-mesh for the density of states): 45 to 46 s each on 16 vCPUs (AMD EPYC).", "Of these, the runs added for the analysis of the shells (methods run: r²SCAN+rVV10) used 12 vCPU-minutes.", "Of these, the runs added for the analysis of the band edges (methods run: r²SCAN+rVV10) used 12 vCPU-minutes.", "A calculation may also rest on runs that weren't added for it."]}}